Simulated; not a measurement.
{"formula": "NaLiNpS3", "space_group": "P2_1/m", "property": "magnetic ordering temperature, exchange couplings and magnons", "method": {"name": "r²SCAN linear response, with a classical Monte Carlo", "program": "The DFT code and UppASD 6.0.2", "known_error": "Our tests had too few crystals with such spins to give its error."}, "notes": ["These values belong to the calculated collinear order, which may well not be the real one, and another order would have others.", "The spins are turned slightly, with all the electrons free to relax, and the energy is mapped on E = −Σ J e·e over pairs of unit vectors, so a positive J favours parallel spins.", "The response is on a k-mesh of 48 points, with 252 empty bands and a smearing of 0.05 eV.", "The Curie–Weiss temperature is much rougher than an ordering temperature, and can have the wrong sign where couplings compete.", "With the same couplings, quantum spins S would have mean-field and Curie–Weiss temperatures (S + 1)/S times as large as these classical ones.", "The remaining notes are on the crystal's structure and ground state.", "A partly filled 5f shell has several states in r²SCAN, and a calculation can end in one that is up to 0.1 eV per atom above the lowest, with another gap and another ranking of the magnetic orders.", "The ground state's moments on neptunium are the spins alone, without the orbital moments that spin–orbit coupling brings. The real moments on neptunium, and their order, may be quite different, or they may vanish.", "r²SCAN puts the filled 5f levels of neptunium too high and the empty ones too low, so the real gap may be much wider than r²SCAN's.", "With spin–orbit coupling a gap in r²SCAN is usually too narrow, so it needn't be nearer the real one than the gap without.", "r²SCAN can choose the wrong magnetic order, or give one to a crystal that really has none."], "caution": "Some of these results are doubtful; see the notes after them.", "structure": {"cell": {"a": 6.891, "b": 4.029, "c": 9.469, "beta": 92.88}, "sites": [["Na", "2e", 0.0895, 0.25, 0.1792], ["Li", "2e", 0.7969, 0.25, 0.4755], ["Np", "2e", 0.4042, 0.25, 0.8146], ["S", "2e", 0.0835, 0.25, 0.6619], ["S", "2e", 0.4506, 0.25, 0.3312], ["S", "2e", 0.7243, 0.25, 0.0083]], "relaxed_in": "r²SCAN", "starting_structure": "a calculated one from the Alexandria database"}, "values": {"neel_temperature_K": null}, "ground_state": {"method": "r²SCAN", "program": "dft", "energy_above_hull_meV_per_atom": 33, "magnetic_order": "antiferromagnetic"}, "notes_on_the_results": {"notes": ["Because of the f moments of Np, none of the figures below is given as a value.", "In this calculation it is an insulator. Its spins are Np 2.98 μB, with what they induce around them. Spin–orbit coupling is left out, and the functional describes the f moments of Np badly, so what follows may be far from the truth.", "The chief couplings in meV, each with the first atom's number of such neighbours and how their spins lie: Np–Np +4.02 (2 at 4.03 Å, parallel), +5.56 (2 at 4.20 Å, opposed), −0.06 (4 at 7.98 Å, opposed), −0.21 (2 at 8.06 Å, parallel), +0.12 (2 at 8.20 Å, opposed).", "All of one atom's couplings add up to: Np −3.45 meV. In such a sum each counts as positive where it favours this order. The model fades them out between 7 and 14 Å, and each sum is of the faded ones, though the chief couplings are given whole. In the model, parallel spins lie 11 meV per spin below this order, with the structure held.", "Cooled in UppASD, the model ends in a spiral or canted state, 11 meV per spin below this order. In that state the Np–Np pairs at 4.20 Å that are opposed in this order have a mean cosine of +1.00, and the Np–Np pairs at 7.08 Å that are opposed in this order have a mean cosine of +1.00.", "In a classical Monte Carlo (UppASD) the cooled state orders at 16 K, against 75 K in mean field. That state isn't the collinear order that was calculated. Couplings from small turns may not hold so far from the calculated order, so they suggest only that turning some spins would lower it. Its couplings of over a twentieth of the strongest join the spins only into chains. The Monte Carlo's figure then rests on what little holds the order together, and on the shape of the sample that was simulated, so it isn't given as a value. Whether and where the real crystal orders would also depend on quantum fluctuations and on the anisotropy, which is left out. The Curie–Weiss temperature is +75 K for these classical spins.", "In our tests this response put near neighbours' couplings up to about 4 meV too far in favour of the order that it started from. With couplings as weak as these, that can decide whether the order is stable, and raise its temperature and its magnons' energies and speeds."]}, "run_times": {"this_property": ["r²SCAN single point (24 atoms, 36 k-points, spin-polarised, light settings): 1.9 min on 16 vCPUs (Intel Xeon).", "r²SCAN single point with exchange couplings (24 atoms, 48 k-points, spin-polarised): 7.1 min on 32 vCPUs (Intel Xeon).", "UppASD, classical Heisenberg Monte Carlo temperature scan with the model's ground state (4 spins and 176 couplings per cell, supercells of some thousands of spins): 46 s on 16 vCPUs (AMD EPYC).", "Together these used 4.5 vCPU-hours."]}}